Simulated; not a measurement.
{"subject": "Diffusion of one Hf adatom on bare Ge(100), with buckled dimers (p(2×2))", "series": ["Adatoms on bare Ge(100), with buckled dimers (p(2×2)), in which the adatom changes", "Hf adatoms on bare faces of compounds and semiconductors, in which the substrate changes"], "substrate": "The cell has Ge₅₆H₁₆ and one adatom, in 11.31 × 11.31 Å at 90°, and is 25.2 Å high. The slab was cut from the bulk crystal, with 7 atomic layers and an H-capped back. The lowest 2 layers and their H are held. Its lattice constants are r²SCAN+rVV10's. The p(2×2) buckling stands in for the real face's closely related c(4×2). The clean slab was relaxed in each semilocal method, also from one random shake, after which it distorted by up to 0.13 Å in PBEsol (which lowers the cell by 0.02 eV). Each method keeps its own lowest structure, and the others' began from r²SCAN+rVV10's.", "method": {"r²SCAN+rVV10": "Plane-wave PAW in the DFT code, with a cutoff of 510 eV (the middle of a smooth one), 2 × 2 k-points shifted off Γ, Gaussian smearing of 0.01 eV extrapolated to zero, and a dipole correction. Spin is collinear, with a free moment. Each site and saddle is converged to 0.03 eV/Å on DFT's own forces, and each saddle's DFT curvature along its path is negative or nearly zero, unless a doubt says otherwise. Forces had an SCF tolerance of 1e-6 eV an atom, which is looser than the default. Each energy had the default, and the program's search for lower electronic states.", "rev-vdW-DF2": "Converged in the same way in the same cell, with a cutoff of 510 eV. r²SCAN+rVV10's points didn't give its barriers, so it had a search of its own, from those paths.", "PBEsol": "Converged in the same way in the same cell, with a cutoff of 510 eV. r²SCAN+rVV10's points didn't give its barriers, so it had a search of its own, from those paths.", "HSE06+D3(BJ)": "Single points on r²SCAN+rVV10's structures, at 510 eV, with the search for lower electronic states. D3 has its published weights, under which its coefficients can jump along a path, so the barriers are HSE06's without it. Only each route's highest saddle was repeated.", "search": "The learned potential PET-MAD-S v1.6.0, corrected to this case's 304 r²SCAN+rVV10 points, proposed the structures. From 19 unlike places it found 36 sites and traced 157 paths between sites. Exchange with the surface's atoms isn't covered. Every energy here is DFT's, but which sites a saddle joins, and the stability of each point in other directions, rest on that corrected potential. Its last rounds also let routes stop at minima beneath the surface that lie above the lowest site, and those then count among its sites.", "left_out": "The energies have no zero-point or thermal part, and no spin–orbit coupling. The cell is neutral, and the surface has no defects but those named."}, "known_errors": ["Against 87 measured barriers on flat faces, mostly of metals, r²SCAN+rVV10's median error is 26% (0.08 eV), more often too high than too low, which misses our mark of 20%. Between cases that share an adatom or a substrate and differ by over 0.1 eV, it has the right order in 169 of 186 pairs, with a mean error of 47% of the mean difference. The measurements have errors too, and those of different laboratories sometimes differ severalfold. Only 9 of them aren't on metals (Ge(001), Si(001), TiO2(110), graphene), and there the median error is 31% (0.09 eV), or 26% in PBEsol.", "Against 26 measured adsorption energies of metal atoms, nearly all on metals, r²SCAN+rVV10's median error is 26% (0.53 eV; always guessing the measured median gives 15%), and it binds too strongly in 21. That misses our mark of 10%.", "A harder search from other starts, begun on another potential, was made for 19 random cases of this sort (4 slower ones, on the less symmetric faces above all, had not ended, and may do worse). It changed 1 of 18 barriers by over 0.03 eV (+0.12 eV), and 3 more had a value in only one of the searches. Rearranged structures are only met by chance, and it met one over 0.1 eV below the usual search's lowest in 4 of those cases. In one its lowest site was 0.1 eV (3%) lower.", "Thicker or wider slabs of this sort weren't tried with an adatom."], "meanings": "An adsorption energy is from the clean slab and the free atom, and is negative where the atom binds. A barrier for hopping is the highest saddle on the lowest route that was found from the adatom's lowest site to a copy of it, less that site's energy. A structure counts as rearranged, and not as a site, if an atom of the slab has left its place, or if the adatom lies over 2 Å below where it would touch the slab from above (by covalent radii).", "doubts": ["Some of these results are doubtful; see the notes after them."], "energies_eV": {"barrier for hopping, in the easiest direction": {"PBEsol": 1.507}, "barrier for hopping, in any other direction": {"r²SCAN+rVV10": 2.004, "rev-vdW-DF2": 2.072, "HSE06": 2.032}, "adsorption energy": {"r²SCAN+rVV10": -6.455, "rev-vdW-DF2": -6.066, "PBEsol": -6.702, "HSE06+D3(BJ)": -6.244}, "adsorption energy in the rearranged structure": {"r²SCAN+rVV10": -6.468}}, "not_found": ["The barrier for hopping in the easiest direction isn't given in rev-vdW-DF2, as its search lost r²SCAN+rVV10's route beneath the surface, which happens if a minimum there falls below the site. ", "The barrier for hopping in the easiest direction isn't given in r²SCAN+rVV10, as that route re-pairs a whole endless line of dimers, which only so small a cell allows.", "The barrier for hopping in the easiest direction isn't given in HSE06, as that route re-pairs a whole endless line of dimers, which only so small a cell allows.", "PBEsol has no barrier for hopping in any other direction, as its search was stopped before it had converged both the site and the saddle."], "agreement_between_methods": ["The adsorption energy spans 0.636 eV among these 4 methods, or 10% of their mean size.", "They agree on the sign of each energy that more than one of them gives."], "routes_in_r²SCAN+rVV10": {"barrier for hopping, in any other direction": "The route runs across the dimer rows. On the corrected potential the route has 24 moves, of 2.6, 0.1, 0.2, 0.1, 1.9, 0.2, 0.0, 2.6, 0.1, 2.0, 0.4, 0.1, 0.1, 0.4, 2.0, 0.1, 2.6, 0.0, 0.2, 1.9, 0.1, 0.2, 0.1 and 2.6 Å, and advances by (0.0, 11.3) Å. It stops at a minimum beneath the surface. A move of under 0.3 Å is the surface's own rearrangement, such as a dimer's flip."}, "sites_and_saddles_in_r²SCAN+rVV10": {"lowest site": {"nearest_neighbours_A": "2 Ge at 2.58, 2 Ge at 2.59, 2 Ge at 2.62", "height_over_the_clean_slab's_outermost_atom_A": -0.04, "most_displaced_atom_of_the_slab": "Ge, by 0.81 Å", "adatom's_Bader_charge_e": 1.48, "adatom's_Hirshfeld_moment_muB": 0.0, "highest_filled_and_lowest_empty_level_at_the_sampled_k_points_from_the_vacuum_eV": {"r²SCAN+rVV10": [-5.04, -4.4], "HSE06+D3(BJ)": [-5.12, -4.18]}, "atoms_around_the_adatom_A": "Hf 0.00 0.00 0.00; Ge -2.53 -0.49 -0.10; Ge 2.53 0.49 -0.10; Ge -0.48 -2.54 -0.13; Ge 0.48 2.54 -0.13; Ge -1.39 1.43 -1.70; Ge 1.39 -1.43 -1.70; Ge 0.00 0.00 -3.14"}, "saddle of the hop in the easiest direction, whose barrier isn't given": {"energy_over_the_lowest_site_eV": 0.994, "nearest_neighbours_A": "1 Ge at 2.57, 1 Ge at 2.60, 1 Ge at 2.63, 1 Ge at 2.64, 1 Ge at 2.66, 1 Ge at 2.78, 1 Ge at 3.08", "height_over_the_clean_slab's_outermost_atom_A": -0.1, "most_displaced_atom_of_the_slab": "Ge, by 1.38 Å, with its neighbours 1 Ge at 2.48, 1 Ge at 2.60, 1 Hf at 2.78 Å", "adatom's_Bader_charge_e": 1.49, "adatom's_Hirshfeld_moment_muB": 0.05, "highest_filled_and_lowest_empty_level_at_the_sampled_k_points_from_the_vacuum_eV": {"r²SCAN+rVV10": [-4.97, -4.5], "HSE06+D3(BJ)": [-5.02, -4.34]}, "adatom's_rough_share_of_the_motion_along_the_path": 0.02, "atoms_around_the_adatom_A": "Hf 0.00 0.00 0.00; Ge 2.49 0.60 -0.16; Ge 0.42 2.56 -0.09; Ge 1.49 -1.31 -1.72; Ge -2.62 -0.32 -0.06; Ge -1.51 1.46 -1.64; Ge 0.18 -2.78 -0.02; Ge -0.05 0.07 -3.08"}, "saddle of the hop in another direction": {"energy_over_the_lowest_site_eV": 2.004, "place": "beneath the surface", "nearest_neighbours_A": "1 Ge at 2.48, 1 Ge at 2.57, 1 Ge at 2.65, 1 Ge at 2.77, 1 Ge at 2.93", "height_over_the_clean_slab's_outermost_atom_A": -1.76, "most_displaced_atom_of_the_slab": "Ge, by 0.98 Å, with its neighbours 1 Ge at 2.59, 1 Ge at 2.60, 1 Hf at 2.65 Å", "adatom's_Bader_charge_e": 1.48, "adatom's_Hirshfeld_moment_muB": 0.0, "highest_filled_and_lowest_empty_level_at_the_sampled_k_points_from_the_vacuum_eV": {"r²SCAN+rVV10": [-4.87, -4.58], "HSE06+D3(BJ)": [-4.86, -4.38]}, "adatom's_rough_share_of_the_motion_along_the_path": 0.83, "atoms_around_the_adatom_A": "Hf 0.00 0.00 0.00; Ge -2.22 -0.59 0.95; Ge -0.34 -2.12 -1.40; Ge -0.76 1.71 1.88; Ge 1.02 2.57 0.20; Ge 2.49 0.94 -1.23; Ge 1.11 -0.58 -2.76; Ge -2.94 0.76 -1.18; Ge 1.29 -3.31 0.06; Ge 3.88 -0.62 0.09; Ge -1.70 2.26 -2.74; Ge -0.30 3.76 -1.44; Ge 2.93 -2.31 1.72"}, "other site 1, beneath the surface": {"energy_over_the_lowest_site_eV": 0.077, "place": "beneath the surface", "nearest_neighbours_A": "2 Ge at 2.61, 1 Ge at 2.65, 1 Ge at 2.69, 1 Ge at 2.78, 2 Ge at 2.81, 2 Ge at 2.87", "height_over_the_clean_slab's_outermost_atom_A": -1.73, "most_displaced_atom_of_the_slab": "Ge, by 1.35 Å, with its neighbours 2 Ge at 2.58, 1 Hf at 2.69 Å", "adatom's_Bader_charge_e": 1.4, "adatom's_Hirshfeld_moment_muB": 0.0, "highest_filled_and_lowest_empty_level_at_the_sampled_k_points_from_the_vacuum_eV": {"r²SCAN+rVV10": [-4.92, -4.67]}, "atoms_around_the_adatom_A": "Hf 0.00 0.00 0.00; Ge -1.49 -1.63 -1.38; Ge 1.63 1.49 -1.38; Ge 1.25 -1.25 1.97; Ge -1.42 1.42 1.79; Ge 0.02 -0.02 -2.78; Ge 0.05 2.80 0.18; Ge -2.80 -0.05 0.18; Ge 2.86 -0.14 0.26; Ge 0.14 -2.86 0.26"}, "other site 2, beneath the surface": {"energy_over_the_lowest_site_eV": 0.31, "place": "beneath the surface", "nearest_neighbours_A": "1 Ge at 2.58, 2 Ge at 2.60, 1 Ge at 2.70, 1 Ge at 2.74, 2 Ge at 2.85, 2 Ge at 2.88", "height_over_the_clean_slab's_outermost_atom_A": -1.99, "most_displaced_atom_of_the_slab": "Ge, by 1.22 Å, with its neighbours 2 Ge at 2.65, 1 Hf at 2.70 Å", "adatom's_Bader_charge_e": 1.46, "adatom's_Hirshfeld_moment_muB": 0.0, "highest_filled_and_lowest_empty_level_at_the_sampled_k_points_from_the_vacuum_eV": {"r²SCAN+rVV10": [-4.88, -4.51]}, "atoms_around_the_adatom_A": "Hf 0.00 0.00 0.00; Ge 0.06 -0.06 -2.58; Ge -1.73 -1.66 -1.01; Ge 1.66 1.73 -1.00; Ge -1.01 1.01 2.30; Ge 1.20 -1.20 2.14; Ge -2.79 0.06 0.58; Ge -0.06 2.79 0.58; Ge 2.82 0.05 0.54; Ge -0.06 -2.83 0.55"}, "rearranged structure": {"energy_over_the_lowest_site_eV": -0.013, "place": "beneath the surface", "nearest_neighbours_A": "2 Ge at 2.70, 1 Ge at 2.73, 1 Ge at 2.75, 1 Ge at 2.91, 1 Ge at 2.92, 2 Ge at 2.97, 1 Ge at 3.12", "height_over_the_clean_slab's_outermost_atom_A": -1.32, "most_displaced_atom_of_the_slab": "Ge, by 0.98 Å, with its neighbours 1 Ge at 2.57, 1 Ge at 2.59, 1 Ge at 2.76 Å", "adatom's_Bader_charge_e": 1.59, "adatom's_Hirshfeld_moment_muB": 0.0, "highest_filled_and_lowest_empty_level_at_the_sampled_k_points_from_the_vacuum_eV": {"r²SCAN+rVV10": [-5.22, -4.46]}, "atoms_around_the_adatom_A": "Hf 0.00 0.00 0.00; Ge -1.71 1.70 1.22; Ge 1.70 -1.72 1.22; Ge -1.51 -1.51 -1.69; Ge 1.50 1.50 -1.74; Ge 2.88 -0.15 -0.38; Ge -0.14 2.89 -0.38; Ge -2.95 0.06 -0.31; Ge 0.06 -2.96 -0.31; Ge -0.01 -0.01 -3.12"}}, "in_the_other_searches": {"rev-vdW-DF2": {"lowest site": {"nearest_neighbours_A": "2 Ge at 2.60, 4 Ge at 2.62, 1 Ge at 3.09", "size_of_the_adatom's_moment_muB": 0.0}, "saddle of the easiest hop": {"nearest_neighbours_A": "1 Ge at 2.55, 1 Ge at 2.62, 1 Ge at 2.73", "size_of_the_adatom's_moment_muB": 0.06}}, "PBEsol": {"lowest site": {"nearest_neighbours_A": "2 Ge at 2.57, 1 Ge at 2.58, 1 Ge at 2.59, 2 Ge at 2.61, 1 Ge at 3.06", "size_of_the_adatom's_moment_muB": 0.0}, "saddle of the easiest hop": {"nearest_neighbours_A": "2 Ge at 2.60, 1 Ge at 2.63, 1 Ge at 2.64, 1 Ge at 2.72, 1 Ge at 2.75", "size_of_the_adatom's_moment_muB": 0.0}}}, "clean_surface": {"band_edges_on_a_Γ_centred_2x2_mesh_from_the_vacuum_eV": {"r²SCAN+rVV10": [-4.95, -4.65], "HSE06+D3(BJ)": [-5.05, -4.41]}, "the_same_at_the_k_points_of_the_adatom's_runs,_which_can_miss_the_edges": {"r²SCAN+rVV10": [-5.0, -4.58], "HSE06+D3(BJ)": [-5.1, -4.34]}}, "free_atom": {"moment_muB": {"r²SCAN+rVV10": 2.0, "rev-vdW-DF2": 2.0, "PBEsol": 2.0, "HSE06+D3(BJ)": 2.0}}, "notes_on_the_results": {"doubts": ["The search in PBEsol ended with a site or path that DFT hadn't converged and that might change a barrier.", "The search in PBEsol stopped at its limit of paths or time, with rival routes untraced, so a barrier may be too high, and the direction that is called the easiest is only the easiest that was found.", "PBEsol converged on a lower saddle than the one given, which the search's last paths don't include, so it may have missed a lower route.", "The search met a structure in which the atom has gone beneath the surface, or displaced or reacted with its atoms, and which is 0.30 eV lower in rev-vdW-DF2 and 0.20 eV lower in PBEsol. So any barriers are those of a metastable adatom, and the barrier to that structure, which wasn't calculated, may be lower.", "In r²SCAN+rVV10, rev-vdW-DF2 and PBEsol a path between sites that is lower than the hop leads down into a rearranged structure, on the corrected potential. It wasn't counted as a hop, so the atom may well sink or react before it hops, and no rates are given.", "At the lowest site the atom lies within the top layers, with six or more of their atoms around it, so it is no ordinary adatom.", "At the saddle of the hop in the easiest direction an atom far from the adatom has moved by 0.4 Å, so its energy probably depends on the cell's size.", "The saddle of the hop in another direction lies beneath the surface.", "At the rearranged structure an atom far from the adatom has moved by 0.4 Å, so its energy probably depends on the cell's size."]}, "run_times": ["r²SCAN+rVV10 relaxation of a clean slab (72 atoms): 146 s on 16 vCPUs (AMD EPYC).", "search for sites and paths on the learned potential PET-MAD-S v1.6.0 (73 atoms): 318 s on 8 vCPUs (Intel Xeon).", "r²SCAN+rVV10 single points that steer the search in the DFT code, 71 runs (73 atoms): 16 to 38 s each on one H100.", "search for sites and paths on the learned potential PET-MAD-S v1.6.0, corrected to the DFT points so far, 4 runs (73 atoms): 359 to 3,359 s each on 8 vCPUs (AMD EPYC).", "r²SCAN+rVV10 points that settle a minimum, and its search for lower states, in the DFT code, 11 runs (73 atoms): 43 to 80 s each on one H100.", "r²SCAN+rVV10 points that settle a saddle, and its search for lower states, in the DFT code, 17 runs (73 atoms): 38 to 134 s each on one H100.", "search for sites and paths on the learned potential PET-MAD-S v1.6.0, corrected to the DFT points so far, 22 runs (73 atoms): 1,188 to 10,986 s each on 16 vCPUs (AMD EPYC, Intel Xeon).", "r²SCAN+rVV10 single point of a clean slab, with the search for lower states, in the DFT code (72 atoms): 133 s on 16 vCPUs (AMD EPYC).", "r²SCAN+rVV10 states of a free atom in the DFT code (1 atoms): 101 s on 8 vCPUs (AMD EPYC).", "r²SCAN+rVV10 single point of a clean slab, for its band edges, in the DFT code (72 atoms): 8 s on one H100.", "r²SCAN+rVV10 single points for the adatom's vibrations in the DFT code, 2 runs (73 atoms): 20 to 24 s each on one H100.", "rev-vdW-DF2 relaxation of a clean slab, 2 runs (72 atoms): 37 to 147 s each on 16 vCPUs (AMD EPYC).", "rev-vdW-DF2 single point of a clean slab, with the search for lower states, in the DFT code (72 atoms): 95 s on 16 vCPUs (AMD EPYC).", "rev-vdW-DF2 states of a free atom in the DFT code (1 atoms): 42 s on 8 vCPUs (AMD EPYC).", "rev-vdW-DF2 points that settle a minimum, and its search for lower states, in the DFT code, 5 runs (73 atoms): 35 to 106 s each on one H100.", "rev-vdW-DF2 points that settle a saddle, and its search for lower states, in the DFT code, 8 runs (73 atoms): 40 to 68 s each on one H100.", "rev-vdW-DF2 single points that steer the search in the DFT code, 32 runs (73 atoms): 12 to 46 s each on one H100.", "PBEsol relaxation of a clean slab, 2 runs (72 atoms): 24 to 127 s each on 16 vCPUs (AMD EPYC).", "PBEsol single point of a clean slab, with the search for lower states, in the DFT code (72 atoms): 81 s on 16 vCPUs (AMD EPYC).", "PBEsol states of a free atom in the DFT code (1 atoms): 37 s on 8 vCPUs (AMD EPYC).", "PBEsol points that settle a minimum, and its search for lower states, in the DFT code, 5 runs (73 atoms): 34 to 52 s each on one H100.", "PBEsol points that settle a saddle, and its search for lower states, in the DFT code, 9 runs (73 atoms): 44 to 84 s each on one H100.", "PBEsol single points that steer the search in the DFT code, 33 runs (73 atoms): 15 to 37 s each on one H100.", "HSE06+D3(BJ) single point of a clean slab, with the search for lower states, in the DFT code (72 atoms): 41 s on one H200.", "HSE06+D3(BJ) states of a free atom in the DFT code (1 atoms): 104 s on 8 vCPUs (AMD EPYC).", "HSE06+D3(BJ) single point of a clean slab, for its band edges, in the DFT code (72 atoms): 12 s on one H200.", "HSE06+D3(BJ) single points, with the search for lower states, in the DFT code (73 atoms): 117 s on one H100."]}